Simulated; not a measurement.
{"formula": "K2GeSe3", "space_group": "P-1", "property": "large polarons", "method": {"name": "r²SCAN+rVV10, by Fröhlich's model and Feynman's solution of it, from the band masses, the Born charges and the vibrations at Γ, with the response to a field in r²SCAN", "program": "dft", "known_error": "In our tests on six simple semiconductors and halides, the electrons' coupling lay within 20% of the value that follows from measurements in five (listed by Devreese, arXiv:cond-mat/0004497) and was half of it in CuCl (whose measured phonon we took from memory), and holes, edges of d or f bands and compounds of Pb, Bi or Po weren't tested."}, "notes": ["Spin–orbit coupling is left out. Where an edge is made of the levels of Se, other than s levels, it can change that carrier's mass severalfold, and the other values change with the mass.", "Masses are in electron masses, at the polar phonons' energy from each band edge, and α is the Fröhlich coupling. The model leaves out short-range forces, which can trap a carrier whatever its α.", "Here k is in the reciprocal vectors of the cell that is given.", "The remaining notes are on the crystal's structure and ground state.", "The gap in r²SCAN+rVV10 is typically 20 to 30% too narrow, by our tests."], "structure": {"cell": {"a": 6.811, "b": 7.371, "c": 8.497, "alpha": 74.47, "beta": 72.64, "gamma": 66.77}, "sites": [["K", "2i", 0.1004, 0.2023, 0.1176], ["K", "2i", 0.3563, 0.5368, 0.3146], ["Ge", "2i", 0.3594, 0.0596, 0.6872], ["Se", "2i", 0.1564, 0.3874, 0.716], ["Se", "2i", 0.2761, 0.9552, 0.4705], ["Se", "2i", 0.3708, 0.8132, 0.921]], "relaxed_in": "r²SCAN+rVV10", "starting_structure": "a calculated one from the Materials Project"}, "values": {"electron_frohlich_coupling": 3.23, "electron_polaron_binding_meV": 67, "electron_polaron_mass_m_e": 2.6, "hole_frohlich_coupling": 4.08, "hole_polaron_binding_meV": 88, "hole_polaron_mass_m_e": 6.8, "mean_longitudinal_polar_phonon_meV": 20}, "ground_state": {"method": "r²SCAN+rVV10", "program": "dft", "energy_above_hull_meV_per_atom": 0, "magnetic_order": "none"}, "notes_on_the_results": {"notes": ["ε∞ is 4.17 and ε₀ is 7.44, and 1/ε∞ − 1/ε₀, as a mean over directions, is 0.106. The longitudinal polar modes that screen most lie between 10 and 40 meV. One mean stands for them only roughly.", "Electrons, at a point near k = (0.12, 0.5, 0): the conductivity mass is 1.1, and α uses ⟨√m⟩² = 1.3. Summed over the polar modes, α is 3.23, and with a mean phonon of 20 meV the length √(ħ/2mω) is 12.2 Å. The polaron is bound by 67.0 meV, and its mass is 2.6. With the band's anisotropy, the coupling is taken to add to the polaron's mass as α = 3.67 would in a round band. By direction and band, the masses run from about 0.61 to 3.1 or more, so one mass stands for them only roughly.", "Holes, at a point near k = (0.02, 0.39, 0.34): the conductivity mass is 1.8, and α uses ⟨√m⟩² = 2.1. Summed over the polar modes, α is 4.08, and with a mean phonon of 20 meV the length √(ħ/2mω) is 9.4 Å. The polaron is bound by 88.1 meV, and its mass is 6.8. With the band's anisotropy, the coupling is taken to add to the polaron's mass as α = 4.97 would in a round band. By direction and band, the masses run from about 0.89 to 7.8 or more, so one mass stands for them only roughly."]}, "run_times": {"this_property": ["r²SCAN+rVV10 finite-difference Γ-point phonons with their ground state (12 atoms, 48 k-points): 2.8 min on 16 vCPUs (AMD EPYC).", "r²SCAN DFPT permittivity and Born charges with their ground state (12 atoms, 48 k-points, further k-points of its own for the field's response): 35 s on 16 vCPUs (Intel Xeon).", "r²SCAN+rVV10 single point with band energies, 2 runs (12 atoms, 36 k-points, bands at 393 k-points): 26 to 27 s each on 16 vCPUs (AMD EPYC).", "r²SCAN+rVV10 single point with band energies, 2 runs (12 atoms, 36 k-points, bands at 1 k-point): 11 s each on 4 vCPUs (AMD EPYC).", "Together these used 69 vCPU-minutes."]}}